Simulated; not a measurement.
{"formula": "LaTaN3", "space_group": "P2_1/c", "property": "spin–orbit splittings at the band edges", "method": {"name": "r²SCAN with spin–orbit coupling", "program": "dft", "known_error": "In our tests on 11 semiconductors with no atom heavier than tellurium, r²SCAN's split-off energies were typically 5% under the measured ones (in Carrier and Wei, arXiv:cond-mat/0403409), while its gaps are usually too narrow, and its spin splittings have had only one test against measurement (Sakano et al., arXiv:1205.3005)."}, "notes": ["The bands, and so the gap, were made self-consistent with spin–orbit coupling, with no atom moved.", "The crystal has an inversion, which with time reversal keeps every level twofold, so no band's spins are split.", "Coordinates of k are in the reciprocal axes of the conventional cell."], "values": {"r²SCAN_gap_without_the_coupling_eV": 0.76, "r²SCAN_gap_with_the_coupling_eV": 0.75, "valence_top_at": "zone-boundary point k = (0.5, 0, 0)", "conduction_bottom_at": "Γ", "valence_spin_splitting_meV": 0, "valence_spin_splitting_coefficient_α_eV_Å": 0, "conduction_spin_splitting_meV": 0, "conduction_spin_splitting_coefficient_α_eV_Å": 0}, "structure": {"cell": {"a": 7.078, "b": 5.73, "c": 8.297, "beta": 125.66}, "sites": [["La", "4e", 0.2395, 0.2458, 0.1222], ["Ta", "4e", 0.2282, 0.7238, 0.3587], ["N", "4e", 0.0596, 0.0338, 0.2883], ["N", "4e", 0.27, 0.7384, 0.637], ["N", "4e", 0.4209, 0.1, 0.9617]], "relaxed_in": "r²SCAN", "starting_structure": "a calculated one from the Materials Project"}, "ground_state": {"method": "r²SCAN", "program": "dft", "energy_above_hull_meV_per_atom": 59, "magnetic_order": "none"}, "notes_on_the_results": {"notes": ["Without the coupling, neither edge is a threefold level that lies clear of the other bands, so no split-off energy is given.", "The remaining notes are on the crystal's structure and ground state.", "At its size, the gap in r²SCAN is typically 20 to 40% too narrow, by our tests, and can be under half the real one."]}, "run_times": {"this_property": ["r²SCAN+SOC single point with band energies (20 atoms, 60 k-points, with a search for the band edges over many further k-points): 26 s on 16 vCPUs (AMD EPYC)."]}}